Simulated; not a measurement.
{"formula": "Ba4Bi2S", "space_group": "C2/m", "property": "effective masses", "method": {"name": "r²SCAN+rVV10 without spin–orbit coupling or phonons, as the bare bands' conductivity masses, averaged over each edge's carriers at 300 K", "program": "The DFT code and BoltzTraP2 26.3.1"}, "notes": ["A carrier's mass is the harmonic mean over directions.", "The distance to the next band is the least at one k-point, among the states within 0.1 eV of the edge.", "Spin–orbit coupling on its heavy atoms can change the masses markedly.", "Coordinates of k are in the reciprocal axes of the conventional cell.", "The remaining notes are on the crystal's structure and ground state.", "The ground state's two gaps alone don't show whether spin–orbit coupling has inverted the bands.", "Without spin–orbit coupling, the gap in r²SCAN+rVV10 of a compound of Pb, Bi or Po can be far wider than the real one, as it is in PbTe and Bi₂Te₃.", "With spin–orbit coupling a gap in r²SCAN+rVV10 is usually too narrow, unless the bands are inverted, so it needn't be nearer the real one than the gap without."], "caution": "Some of these results are doubtful; see the notes after them.", "structure": {"cell": {"a": 13.79, "b": 4.846, "c": 9.322, "beta": 114.98}, "sites": [["Ba", "4i", 0.0767, 0, 0.3762], ["Ba", "4i", 0.3384, 0, 0.9333], ["Bi", "4i", 0.3429, 0, 0.3142], ["S", "2a", 0, 0, 0]], "relaxed_in": "r²SCAN+rVV10", "starting_structure": "a calculated one from the Alexandria database"}, "values": {"electron_mass_mₑ": 0.41, "electron_masses_by_direction_mₑ": {"at 20° from [101]": 0.3, "along b": 0.44, "at 4° from [10−1]": 0.6}, "electron_density_of_states_mass_mₑ": 0.4, "effective_density_of_conduction_states_at_300_K_per_cm3": 6.3e+18, "conduction_bottom_at": "zone-boundary point k = (1, 0, 0)", "distance_to_the_next_conduction_band_eV": 0.66, "hole_mass_mₑ": 0.43, "hole_masses_by_direction_mₑ": {"at 15° from the normal to the bc plane": 0.18, "along b": 0.85, "at 15° from c": 5.0}, "hole_density_of_states_mass_mₑ": 0.87, "effective_density_of_valence_states_at_300_K_per_cm3": 2e+19, "valence_top_at": "Γ", "distance_to_the_next_valence_band_eV": 0.08}, "ground_state": {"method": "r²SCAN+rVV10", "program": "dft", "energy_above_hull_meV_per_atom": 93, "magnetic_order": "none"}, "notes_on_the_results": {"notes": ["Spin–orbit coupling may invert these bands, which would make these masses false.", "With spin–orbit coupling the valence top is at the zone-boundary point k = (1, 0, 0), so the holes' masses may differ from these."], "on_the_method": {"known_error": "Spin–orbit coupling takes much of this crystal's gap, so these masses can be far off, which our tests don't cover."}}, "run_times": {"this_property": ["r²SCAN+rVV10 single point with band energies, 6 runs (7 atoms, 100 k-points): from 6 s (bands at 58 k-points) to 19 s (bands at 320 k-points) on 16 vCPUs (AMD EPYC), summing to 67 s.", "BoltzTraP2, band interpolation and Boltzmann transport (7 atoms, 5 bands, 713 irreducible k-points): 30 s on 4 vCPUs (AMD EPYC).", "Together these used 20 vCPU-minutes."]}}